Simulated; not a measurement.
{"formula": "TaI2Br3", "space_group": "Pmmn", "property": "Bader charges", "method": {"name": "r²SCAN+rVV10, with Bader's analysis of the density", "program": "our DFT code", "known_error": "In our tests on over 100 crystals, our DFT code's and VASP's mean charges of an element differed by 0.01 e in the median, and by about 0.3 e at most, in perchlorates, where our DFT code's match a calculation with all the electrons."}, "notes": ["Sites are numbered by element in the order of the structure's list, and are given only where an element's atoms differ by 0.05 e or more.", "A Bader charge is not an oxidation state: in a salt it's usually smaller, and in an alloy it also counts how the atoms share the space.", "Our own script averages the atoms' charges, and gives any maximum of the density on a bond between two like atoms of a non-metal or metalloid to those atoms.", "The values leave out spin–orbit coupling.", "The remaining notes are on the crystal's structure and ground state.", "In a crystal of molecules, the gap in r²SCAN+rVV10 was typically 35 to 45% narrower than by G₀W₀ in our tests.", "With spin–orbit coupling a gap in r²SCAN+rVV10 is usually too narrow, so it needn't be nearer the real one than the gap without."], "structure": {"origin_choice": 2, "cell": {"a": 8.298, "b": 8.399, "c": 6.892}, "sites": [["Ta", "2a", 0.25, 0.25, 0.1602], ["I", "4f", 0.5228, 0.25, 0.3566], ["Br", "2a", 0.25, 0.25, 0.8095], ["Br", "4e", 0.25, 0.5448, 0.1581]], "relaxed_in": "r²SCAN+rVV10", "starting_structure": "a calculated one, made by putting other elements into a structure from the Materials Project or the Crystallography Open Database and relaxing it with the learned potential PET-OMat"}, "values": {"mean_charges_e": {"Ta": 2.09, "I": -0.33, "Br": -0.48}, "charges_of_unlike_sites_e": {"Br1": -0.44, "Br2": -0.5}, "mean_basin_volumes_Å3": {"Ta": 14.6, "I": 50.9, "Br": 40.9}}, "ground_state": {"method": "r²SCAN+rVV10", "program": "our DFT code", "energy_above_hull_meV_per_atom": 63, "magnetic_order": "none"}, "run_times": {"this_property": ["Our DFT code, r²SCAN+rVV10 single point with Bader charges (12 atoms, 96 k-points): 66 s on 4 vCPUs (Intel Xeon)."]}}